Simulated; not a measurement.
{"formula": "TiFe", "space_group": "Pm-3m", "property": "sound speeds, the Debye temperature, and rough estimates of the thermal conductivity", "method": {"name": "Christoffel's equation for sound, starting from the crystal as relaxed in RPBE", "program": "dft", "run_in": "RPBE", "by_quantity": ["Debye temperature, longitudinal speed of sound, transverse speed of sound: RPBE, from the elastic constants"], "in_general": "The elastic constants, from strained cells in the ground state's own method, give the speeds and the Debye temperature. Cahill's model gives the conductivity of a glass, and Slack's formula a rough one for the crystal, with no scattering calculated and the anharmonicity guessed from Poisson's ratio. In our test on 51 measured crystals, with r²SCAN's elastic constants, Slack's was typically off by a factor of 2.6, either way. The ground state's own program gives the stresses. Our own scripts fit the elastic constants to them, and apply the published formulas."}, "structure": {"cell": {"a": 2.978}, "sites": [["Ti", "1a", 0, 0, 0], ["Fe", "1b", 0.5, 0.5, 0.5]], "relaxed_in": "RPBE", "starting_structure": "a measured one from the Crystallography Open Database"}, "values": {"longitudinal_sound_speed_of_a_polycrystal_in_km/s": 6.89, "shear_sound_speed_of_a_polycrystal_in_km/s": 3.84, "Debye_mean_of_the_sound_speeds_in_km/s": 4.24, "highest_sound_speed_in_any_direction_in_km/s": 7.5, "lowest_sound_speed_in_any_direction_in_km/s": 3.39, "acoustic_impedance_of_a_polycrystal_in_MRayl": 44.9, "Debye_temperature_from_the_elastic_constants_in_K": 534, "least_lattice_thermal_conductivity_at_300_K_by_Cahill's_model_in_W/(m_K)": 1.19, "lattice_thermal_conductivity_at_300_K_by_Slack's_formula_in_W/(m_K)": null}, "notes_on_the_results": {"notes": ["Sound, from the elastic constants by the DFT code's RPBE: in a polycrystal 6.89 km/s lengthwise and 3.84 in shear, from a bulk modulus of 181 GPa, a shear modulus of 96.3 GPa and a density of 6.52 g/cm³. Its acoustic impedance is 44.9 MRayl.", "The three waves' speeds in km/s are 7.50, 3.39 and 3.39 along a. Over all directions they range from 3.39 to 7.50.", "Debye temperature: 534 K, from a mean speed of 4.24 km/s, which is over the single crystal's directions and weights the slowest waves most.", "Cahill's model gives 1.19 W/(m K) at 300 K for the conductivity that its lattice would have as a glass, which is roughly the least that it could have.", "In RPBE it is a metal, whose electrons carry and scatter heat, so Slack's estimate is left out."]}, "run_times": {"this_calculation": ["RPBE relaxation in a fixed cell for the elastic constants, 2 runs (2 atoms, 27×27×27 k-mesh, 1 step): 11 to 16 s each on 16 vCPUs (Intel Xeon)."]}}